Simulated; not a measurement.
{"material": "amorphous SiO₂/largely crystalline HfO₂ with an oxide layer of 75% Sc and 25% P", "family": "dipole layers between amorphous silica and largely crystalline hafnia", "design": {"dopant": "P", "codopant": "Sc", "share": 75}, "added_cations_1e14_per_cm2": {"P": 1.81, "Sc": 5.44}, "method": "Learned potentials made this structure. NEP89 quenched the two films, and PET-MAD relaxed them, and then, with every mass set to 25 u, melted the middle of the stack at 5000 K, held it at 3200 K for 4.5 ps, cooled it to 1400 K in 9 ps and then to 100 K, and relaxed it. r²SCAN at 500 eV (PAW, Γ point, dipole correction) then relaxed it for up to 12 steps, towards 0.12 eV/Å. Atoms tagged 0 stayed where the potentials put them, and those tagged 2 moved as one body. The undoped stacks' and crystalline oxides' values were calculated beforehand in the DFT code, with the same PAW files. A threshold shift is the vacuum step of a blank, which is the same stack with a layer of HfO₂, less this stack's. In trials with P alone, no chain of bonds joined the silica to the hafnia in 3 of 16 cells. The shift of such a cell is that of two separate faces with the oxide between them, and not of a bonded gate stack.", "check_against_measurements": "This method missed its check: for six elements, differences between mean shifts were 0.32 V off, where 0.25 was allowed and predicting no change gives 0.44. That supports a large change's direction, and not its size. The other quantities are unchecked. No measured shift was compared for P. Measured with Sc alone, in other stacks: −0.05 V for a whole film of its oxide, with fixed charge taken out (Adachi et al., ECS Transactions 11(4), 157, 2007).", "limits": "There is no silicon channel, gate metal or fixed charge, and the layer was put at the interface by hand. The potentials have no explicit long-range electrostatics. PET-MAD's energies favour large dipoles more than r²SCAN's do, so it probably exaggerates differences between layers. The slab's free faces can set its gap. The melt's height is fixed by an assumed volume for each oxide, which the added thickness mostly repeats.", "note": "This is one small glass. Its step scatters from glass to glass by 0.6 to 1.2 V, depending on the layer, so only the mean of many is a prediction. A state's shares are as the DFT code divides it among the atoms, and another division would give other shares.", "zero_of_the_shifts": "The blank only adds HfO₂ to HfO₂, which should shift nothing, yet its vacuum step lies 0.26 ± 0.05 V from that of the stack with no layer, for an unknown cause. So the zero of these shifts is unsure by about that much, and those from the blank were mostly more negative than the measured ones. This layer's mean shift is negative from the blank and positive from the stack with no layer, so the calculation doesn't show which way it moves a threshold.", "threshold_shift_of_all_cells_V": {"mean": -0.219, "standard_error": 0.077, "cells": 128, "mean_from_the_stack_with_no_layer": 0.046}, "r2SCAN": {"vacuum_step_hafnia_less_silica_eV": -1.559, "slab_gap_eV": 4.371, "highest_filled_state_shares": {"Si": 0.0, "O": 0.95, "Hf": 0.05, "Sc": 0.0, "P": 0.0}, "lowest_empty_state_shares": {"Si": 0.0, "O": 0.36, "Hf": 0.49, "Sc": 0.15, "P": 0.0}, "threshold_shift_V": 0.015, "largest_force_left_eV_per_angstrom": 0.051, "dopants": {"P": {"effective_coordination_number": 3.97, "oxygen_bond_angstrom": 1.539, "share_of_its_oxygens_on_Si": 0.0, "share_of_its_oxygens_on_Hf": 0.5}, "Sc": {"effective_coordination_number": 4.4, "oxygen_bond_angstrom": 2.043, "share_of_its_oxygens_on_Si": 0.18, "share_of_its_oxygens_on_Hf": 0.68}}, "Si_O_Si_bridges": 45, "oxygens_on_one_Si": 7, "O_O_bonds": 0}, "structure_from_the_learned_potentials": {"cell_angstrom": [10.5, 10.5, 29.0], "elements": "Si O Si Si Si O O O O Si O O Si O O O O O Si O O Si O O Si Si O Si O Si O O O O Si O O Si O Si O O O Si Si O Si Si Si O Si O O O Si O O O O O O O O Si O O O O O Si O O Hf O Hf O O O O O O Hf O O O Hf Hf O Hf O O Hf Hf Hf O O Hf O Hf O O Hf Hf Hf O Hf O O O Hf O O Hf Hf Hf O O O O O O Hf O O Hf O O O O O O O O O O Hf O O Hf Hf O O O O O O O Sc Sc Sc O P O O O O O O Sc P O Sc O Sc O O", "tags": "0000100111000100000111001101100111011011100001101100001110011011110010002212121222122121222221112111211221222211221221211221112222211111121111111111111111111111111111", "positions_angstrom": [[8.664, 9.329, 6.201], [10.185, 8.838, 6.14], [7.684, 6.596, 6.054], [7.259, 2.282, 8.48], [7.643, 8.779, 11.543], [2.057, 10.131, 6.122], [5.978, 1.662, 7.686], [2.708, 5.069, 10.911], [1.12, 8.551, 12.655], [2.825, 2.42, 9.034], [9.453, 3.037, 5.207], [3.985, 9.291, 7.597], [4.941, 5.082, 6.227], [9.963, 10.365, 9.478], [10.035, 4.465, 7.456], [1.264, 8.725, 8.185], [8.048, 9.364, 7.721], [1.68, 3.224, 8.253], [7.469, 8.053, 8.52], [3.477, 9.56, 12.514], [3.644, 7.365, 9.693], [1.894, 9.93, 12.128], [6.226, 5.941, 5.711], [8.746, 0.332, 5.59], [5.292, 4.393, 9.157], [3.836, 6.23, 10.897], [8.416, 2.32, 7.364], [9.048, 0.722, 10.541], [4.242, 3.164, 9.216], [5.539, 1.998, 6.14], [4.389, 0.881, 5.87], [0.026, 6.202, 12.454], [0.068, 7.958, 10.387], [8.002, 1.645, 9.742], [3.386, 0.126, 6.911], [2.204, 2.481, 10.562], [0.466, 4.579, 9.958], [2.026, 5.938, 6.074], [8.84, 8.135, 12.435], [4.925, 9.865, 11.647], [6.767, 3.742, 9.022], [6.88, 1.986, 5.217], [7.811, 8.13, 5.452], [4.512, 8.522, 8.898], [0.859, 4.606, 8.37], [10.004, 1.39, 11.633], [10.336, 1.37, 13.32], [1.22, 8.806, 6.564], [1.562, 3.939, 11.03], [5.183, 5.389, 10.438], [9.922, 4.499, 5.827], [8.8, 5.603, 5.432], [1.813, 5.718, 7.675], [5.887, 7.891, 8.379], [10.344, 7.694, 11.974], [0.993, 3.699, 12.523], [3.605, 7.094, 15.592], [4.932, 5.23, 7.83], [3.539, 5.602, 5.608], [1.789, 9.943, 10.52], [8.001, 10.318, 11.365], [0.9, 5.006, 5.311], [4.758, 9.641, 10.06], [0.642, 9.252, 9.578], [7.761, 8.038, 10.1], [6.116, 8.823, 12.147], [4.967, 3.49, 5.916], [1.839, 7.519, 5.821], [9.113, 2.702, 13.487], [8.409, 1.913, 5.793], [7.998, 6.759, 7.668], [3.024, 1.074, 8.155], [6.31, 5.218, 22.267], [7.421, 3.468, 21.977], [4.892, 0.156, 19.502], [10.142, 10.466, 21.779], [3.022, 10.079, 19.142], [7.752, 1.719, 23.791], [9.264, 0.314, 14.041], [4.943, 1.715, 23.743], [10.142, 3.461, 21.775], [3.645, 10.465, 23.366], [0.844, 7.063, 17.791], [2.173, 10.464, 21.974], [7.423, 10.47, 21.977], [2.488, 3.654, 18.567], [1.058, 1.715, 22.256], [2.936, 4.511, 16.787], [1.06, 8.715, 22.259], [2.501, 8.716, 23.789], [2.5, 1.718, 23.782], [8.897, 3.465, 23.364], [1.059, 5.214, 22.257], [9.994, 2.995, 19.628], [8.66, 1.782, 16.523], [8.602, 7.13, 19.054], [6.31, 8.719, 22.265], [3.809, 7.36, 18.111], [0.003, 6.851, 19.592], [5.828, 3.951, 17.624], [4.894, 10.468, 21.783], [5.068, 6.91, 19.619], [4.095, 0.99, 16.1], [8.897, 10.468, 23.366], [7.754, 5.216, 23.793], [9.918, 4.605, 13.444], [10.195, 1.716, 23.735], [4.944, 5.217, 23.742], [2.172, 6.965, 21.975], [6.307, 1.718, 22.266], [6.237, 5.351, 20.194], [9.943, 1.082, 18.787], [3.646, 6.964, 23.367], [3.643, 3.465, 23.366], [1.108, 10.468, 19.459], [10.14, 6.964, 21.775], [4.943, 8.715, 23.739], [0.995, 10.039, 17.433], [2.5, 5.215, 23.788], [8.002, 5.406, 13.714], [6.112, 1.672, 20.17], [8.899, 6.966, 23.367], [7.753, 8.722, 23.793], [3.844, 2.37, 19.138], [5.483, 3.533, 19.566], [3.313, 9.77, 15.697], [4.892, 6.966, 21.782], [10.195, 5.214, 23.732], [4.892, 3.466, 21.784], [2.172, 3.467, 21.971], [10.195, 8.711, 23.735], [1.284, 1.908, 20.175], [3.851, 4.997, 19.31], [5.722, 8.787, 20.009], [5.26, 0.502, 17.587], [2.445, 8.367, 16.914], [0.718, 4.979, 19.95], [7.422, 6.969, 21.982], [7.896, 1.573, 14.742], [0.209, 1.358, 16.869], [3.526, 2.449, 14.584], [0.42, 3.278, 17.83], [1.348, 0.629, 13.016], [0.524, 1.994, 14.887], [1.236, 7.867, 15.315], [5.875, 1.198, 14.749], [0.327, 4.955, 15.126], [2.937, 7.803, 13.903], [10.352, 6.744, 16.077], [1.97, 3.397, 15.352], [0.802, 8.6, 20.139], [7.959, 6.836, 17.656], [8.143, 3.377, 19.204], [3.77, 6.854, 12.38], [8.557, 5.462, 17.207], [6.022, 3.94, 13.163], [7.331, 3.576, 15.222], [5.853, 5.577, 15.104], [7.728, 3.6, 17.293], [6.757, 4.694, 14.278], [2.334, 1.948, 16.893], [4.572, 5.76, 16.735], [8.551, 7.775, 16.612], [4.957, 2.256, 13.263], [6.425, 6.818, 17.843], [5.184, 0.91, 11.911]]}, "structure_after_r2SCAN": {"cell_angstrom": [10.5, 10.5, 29.0], "elements": "Si O Si Si Si O O O O Si O O Si O O O O O Si O O Si O O Si Si O Si O Si O O O O Si O O Si O Si O O O Si Si O Si Si Si O Si O O O Si O O O O O O O O Si O O O O O Si O O Hf O Hf O O O O O O Hf O O O Hf Hf O Hf O O Hf Hf Hf O O Hf O Hf O O Hf Hf Hf O Hf O O O Hf O O Hf Hf Hf O O O O O O Hf O O Hf O O O O O O O O O O Hf O O Hf Hf O O O O O O O Sc Sc Sc O P O O O O O O Sc P O Sc O Sc O O", "tags": "0000100111000100000111001101100111011011100001101100001110011011110010002212121222122121222221112111211221222211221221211221112222211111121111111111111111111111111111", "positions_angstrom": [[8.664, 9.329, 6.201], [10.185, 8.838, 6.14], [7.684, 6.596, 6.054], [7.259, 2.282, 8.48], [7.757, 8.793, 11.535], [2.057, 10.131, 6.122], [5.978, 1.662, 7.686], [2.775, 5.086, 10.895], [1.221, 8.662, 12.623], [2.856, 2.431, 9.006], [9.453, 3.037, 5.207], [3.985, 9.291, 7.597], [4.941, 5.082, 6.227], [10.023, 10.408, 9.417], [10.035, 4.465, 7.456], [1.264, 8.725, 8.185], [8.048, 9.364, 7.721], [1.68, 3.224, 8.253], [7.469, 8.053, 8.52], [3.618, 9.626, 12.428], [3.647, 7.377, 9.688], [2.034, 9.976, 12.045], [6.226, 5.941, 5.711], [8.746, 0.332, 5.59], [5.32, 4.402, 9.147], [3.898, 6.251, 10.884], [8.416, 2.32, 7.364], [9.131, 0.765, 10.496], [4.274, 3.169, 9.187], [5.539, 1.998, 6.14], [4.389, 0.881, 5.87], [0.213, 6.288, 12.513], [0.118, 8.013, 10.404], [7.998, 1.624, 9.736], [3.386, 0.126, 6.911], [2.272, 2.486, 10.535], [0.509, 4.588, 9.967], [2.026, 5.938, 6.074], [8.926, 8.121, 12.444], [5.056, 9.913, 11.579], [6.793, 3.749, 9.012], [6.88, 1.986, 5.217], [7.811, 8.13, 5.452], [4.512, 8.522, 8.898], [0.859, 4.606, 8.37], [10.131, 1.475, 11.521], [10.557, 1.448, 13.193], [1.22, 8.806, 6.564], [1.652, 3.944, 10.985], [5.235, 5.406, 10.417], [9.922, 4.499, 5.827], [8.8, 5.603, 5.432], [1.813, 5.718, 7.675], [5.887, 7.891, 8.379], [10.461, 7.764, 11.999], [1.133, 3.679, 12.484], [3.91, 7.064, 15.554], [4.932, 5.23, 7.83], [3.539, 5.602, 5.608], [1.884, 9.968, 10.443], [8.178, 10.32, 11.385], [0.9, 5.006, 5.311], [4.837, 9.651, 10.015], [0.685, 9.287, 9.568], [7.807, 8.056, 10.09], [6.228, 8.885, 12.13], [4.967, 3.49, 5.916], [1.839, 7.519, 5.821], [9.337, 2.717, 13.447], [8.409, 1.913, 5.793], [7.998, 6.759, 7.668], [3.024, 1.074, 8.155], [6.828, 5.135, 22.025], [7.939, 3.385, 21.734], [5.332, 0.119, 19.222], [10.661, 10.383, 21.537], [3.442, 9.919, 18.733], [8.27, 1.636, 23.548], [9.547, 0.325, 13.918], [5.461, 1.633, 23.5], [10.66, 3.378, 21.532], [4.163, 10.382, 23.123], [1.306, 7.018, 17.594], [2.691, 10.382, 21.731], [7.941, 10.388, 21.735], [2.908, 3.484, 18.504], [1.576, 1.632, 22.014], [3.278, 4.399, 16.718], [1.578, 8.633, 22.016], [3.019, 8.634, 23.546], [3.018, 1.635, 23.539], [9.416, 3.383, 23.121], [1.578, 5.131, 22.014], [10.376, 2.913, 19.409], [8.954, 1.751, 16.378], [9.09, 6.946, 18.873], [6.828, 8.637, 22.023], [4.213, 7.248, 18.033], [0.502, 6.76, 19.386], [6.228, 3.898, 17.422], [5.412, 10.386, 21.54], [5.586, 6.863, 19.413], [4.415, 0.94, 15.904], [9.415, 10.385, 23.123], [8.272, 5.134, 23.55], [10.143, 4.637, 13.423], [10.713, 1.634, 23.493], [5.462, 5.134, 23.499], [2.69, 6.883, 21.732], [6.825, 1.636, 22.024], [6.721, 5.261, 19.968], [10.317, 1.013, 18.658], [4.164, 6.882, 23.124], [4.161, 3.383, 23.123], [1.537, 10.4, 19.22], [10.658, 6.882, 21.533], [5.462, 8.632, 23.496], [1.294, 9.956, 17.252], [3.019, 5.132, 23.545], [8.227, 5.393, 13.629], [6.622, 1.563, 19.916], [9.418, 6.883, 23.124], [8.272, 8.639, 23.55], [4.328, 2.186, 18.971], [5.964, 3.444, 19.352], [3.68, 9.7, 15.484], [5.41, 6.883, 21.54], [10.714, 5.131, 23.489], [5.41, 3.383, 21.541], [2.691, 3.384, 21.728], [10.714, 8.628, 23.492], [1.777, 1.865, 19.898], [4.298, 4.822, 19.147], [6.206, 8.738, 19.775], [5.683, 0.432, 17.32], [2.881, 8.355, 16.88], [1.239, 4.897, 19.735], [7.94, 6.886, 21.74], [8.127, 1.507, 14.624], [0.51, 1.289, 16.689], [3.785, 2.462, 14.489], [0.755, 3.215, 17.619], [1.557, 0.746, 12.863], [0.794, 2.021, 14.781], [1.614, 7.961, 15.189], [6.095, 1.168, 14.54], [0.658, 4.973, 15.046], [3.245, 7.932, 13.916], [10.753, 6.819, 15.889], [2.231, 3.398, 15.303], [1.309, 8.522, 19.907], [8.401, 6.817, 17.468], [8.548, 3.364, 18.966], [3.893, 6.885, 12.353], [8.926, 5.479, 16.873], [6.261, 3.954, 12.976], [7.517, 3.501, 15.05], [6.069, 5.521, 14.962], [8.133, 3.607, 17.057], [6.978, 4.657, 14.13], [2.65, 1.824, 16.778], [4.858, 5.658, 16.63], [8.99, 7.858, 16.53], [5.155, 2.307, 13.109], [6.877, 6.808, 17.668], [5.34, 0.962, 11.76]]}, "run_times": ["melt and quench of 2 cells with the learned potential PET-MAD, 64 runs (166 atoms): 2,189 to 5,757 s each on 4 vCPUs (AMD EPYC, Intel Xeon).", "r²SCAN relaxation, 128 runs (166 atoms): 149 to 872 s each on 16 vCPUs (AMD EPYC, Intel Xeon).", "HSE06 single point, 4 runs (166 atoms): 520 to 951 s each on 16 vCPUs (AMD EPYC, Intel Xeon)."]}